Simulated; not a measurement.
{"formula": "Cr2Se3", "space_group": "C2/m", "property": "magnetocrystalline anisotropy and orbital moments", "method": {"name": "r²SCAN with spin–orbit coupling, in the projected form, by second variation, summed by tetrahedra, without the spins' canting", "program": "dft", "known_error": "On 20 ferromagnetic metals in our tests, given their measured structures and orders, it had the measured easy direction for 16 and the anisotropy constant within a factor of two for 10, but another order can reverse its sign. r²SCAN has no unique form for spins that can tilt. On 60 random magnets with small cells, in the DFT code but with smearing, older PAW data and coarser k-meshes, the spin–orbit part in its multicollinear form, which we trust less, differed from the projected form's by a median of 21%, and had the other sign for 6."}, "notes": ["These values belong to the calculated collinear order, which may well not be the real one, and another order would have others.", "The anisotropy field is 2K/M, the magnetic hardness is √(K/μ₀M²), and the bound on the energy product is for a coercivity as large as that field.", "The anisotropy is for 0 K, and includes the dipolar energy. We haven't tested the orbital moments against measurements.", "An element's sites are numbered as they come in the structure.", "The remaining notes are on the crystal's structure and ground state.", "Without a U, r²SCAN can turn an insulating sulfide or selenide with moments into a metal, as r²SCAN did GaV₄S₈ in our tests, though most such metals had no gap in HSE06 either.", "r²SCAN can give a metal moments that are too large, or that the real one lacks, and can choose the wrong order.", "r²SCAN's large moments on Cr made several metals' volumes over 5% too large in our tests."], "caution": "The crystal's structure or ground state is in some doubt; see the notes after the results.", "structure": {"cell": {"a": 13.248, "b": 3.677, "c": 8.457, "beta": 103.65}, "sites": [["Cr", "4i", 0.1435, 0, 0.3315], ["Cr", "4i", 0.3333, 0, 0.1597], ["Se", "4i", 0.139, 0, 0.0262], ["Se", "4i", 0.2089, 0, 0.6438], ["Se", "4i", 0.4808, 0, 0.6762]], "relaxed_in": "r²SCAN", "starting_structure": "a calculated one from the Open Quantum Materials Database"}, "values": {"anisotropy_constant_MJ_per_m3": 0.51, "anisotropy_energy_meV_per_magnetic_atom": 0.16, "easy_axis": "[−0.04 0 1]", "hard_axis": "[1 0 0.46]", "direction_is_clear_of_the_k_point_error": true, "anisotropy_field_T": 1.8, "magnetic_hardness_parameter": 1.14, "bound_on_the_energy_product_kJ_per_m3": 97, "spin_magnetisation_T": 0.7, "orbital_moments_μB": {"spins along [−0.04 0 1]": {"Cr1": -0.001, "Cr2": 0.003, "Se1": 0.012, "Se2": 0.007, "Se3": 0.009}, "spins along b": {"Cr1": -0.005, "Cr2": -0.005, "Se1": 0.008, "Se2": 0.008, "Se3": 0.018}}}, "ground_state": {"method": "r²SCAN", "program": "dft", "energy_above_hull_meV_per_atom": 54, "magnetic_order": "ferromagnetic"}, "notes_on_the_results": {"notes": ["Spin–orbit coupling is added to the collinear state by second variation. In r²SCAN the spin moments within atomic spheres are Cr1 3.02, Cr2 3.06, Se1 −0.17, Se2 −0.14, Se3 −0.27 μB.", "The easiest direction is [−0.04 0 1]. Spins along b cost 0.159 meV per magnetic atom more, and along [1 0 0.46], the hardest, 0.181. The barrier between the first two is K = 0.51 MJ/m³, to within about 0.01 from the k-points and how they are summed.", "In meV per magnetic atom, the energy along b less that along [−0.04 0 1] is made of +0.168 from spin–orbit coupling in second variation with smearing, −0.006 from removing the smearing and −0.004 from the dipolar fields between the atoms (without a sample's shape). Half the change in each element's spin–orbit energy is Cr +0.005, Se +0.156. That splits what two elements cause together equally between them, and would add up to the first part if second order were exact.", "Orbital moments are means over a site's atoms, projected on orthogonalised (Löwdin) atomic orbitals, in second variation, and positive where parallel to the atom's spin.", "The dipolar part is summed over the spin density of the run without spin–orbit coupling. It leaves out each atom's field on itself, taking an atom to be all the points that lie nearest to it. With touching spheres as the atoms, it would be −0.003 meV per magnetic atom, in place of −0.004.", "In its projected form, r²SCAN sees the spin density only along the direction that is being tested, so a tilt of the spins away from that direction has no exchange field. Symmetry lets the spins cant when they lie along some of these directions. The projected form leaves out the energy of that canting, which can exceed the whole anisotropy, and reverse its sign.", "The finest k-mesh has 1,800 points. The directions' energies are summed on it by tetrahedra, which have no smearing but converge more slowly with the k-mesh. The density, the spin and orbital moments and the elements' shares have a Gaussian smearing of 0.1 eV. The PAW data and the cutoff, of 528 eV, are the defaults of the DFT code.", "The remaining notes are on the crystal's structure and ground state.", "The crystal lies 54 meV per atom above another structure of this formula, a measured one (COD 1527062) in space group R-3."]}, "run_times": {"this_property": ["r²SCAN single point (10 atoms, 225 k-points, spin-polarised): 34 s on 8 vCPUs (Intel Xeon).", "NumPy and SciPy, dipolar sum over the spin density: 6 s on 8 vCPUs (Intel Xeon).", "r²SCAN single point with force-theorem magnetic anisotropy, continued from the converged state (10 atoms, 225 k-points, 1,800-point k-mesh for the non-self-consistent bands, spin-polarised): 4.5 min on 8 vCPUs (Intel Xeon).", "Together these used 41 vCPU-minutes."]}}